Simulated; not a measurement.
{"formula": "BaCoAl4", "space_group": "Pmma", "property": "orbital make-up of the electronic states", "method": {"name": "r²SCAN, with Löwdin's projections of the states", "program": "our DFT code", "known_error": "In our tests on 61 crystals, our DFT code and VASP agreed within 0.05 eV on a centre and 1 point on a share nine times in ten, but another choice of orbitals often changes a share by 10 to 60% of itself, and typically moves a centre by 0.1 eV, or by 0.3 for an early metal's d and 0.7 for a metal's p."}, "notes": ["Our DFT code projects the states on free atoms' orbitals, made orthogonal by Löwdin's method, and our own script averages over energy, so counts and shares are approximate.", "A shell's centre is the mean energy of the middle 80% of its filled states, over all its element's atoms, and its marks are the means around their 10% and 90% points. Its count includes its share of the bonds, so a formally empty shell has one too.", "Energies are from the Fermi level, and states are counted down to −12 eV, or −17 for Ba 5p and Al 3p. A shell may have gaps between its marks, so its centre is a mean and needn't be a level. Weight in a distant band can pull a mark far out, and the centre too.", "Densities of states are of both spins, and are converged to about 5%, except beside narrow peaks and in dips. Those at the Fermi level are averaged over about 0.1 eV, so beside a steep edge they take in its tail.", "The rest of the states lies in shells that aren't named, such as most elements' outer s, or in no orbital, as between the atoms. Most metals' empty p shells aren't projected on, so their neighbours' counts and shares take in part of that weight.", "The empty d shell of Ba is projected on for the shares, and not for the counts.", "The d shell of Ba is wide enough to take in part of the neighbours' states, so its weight at the Fermi level can be too high.", "These states are calculated without spin–orbit coupling, which would split Ba 5p.", "The remaining notes are on the crystal's structure and ground state.", "r²SCAN puts the magnetic metals Cr, Fe and Co too low in energy beside many of their compounds, so one that has been made can seem unstable, most of all where that element is among its competing phases."], "structure": {"cell": {"a": 7.827, "b": 4.002, "c": 7.868}, "sites": [["Ba", "2e", 0.25, 0, 0.4096], ["Co", "2e", 0.25, 0, 0.8476], ["Al", "2a", 0, 0, 0], ["Al", "2f", 0.25, 0.5, 0.0564], ["Al", "4j", 0.0775, 0.5, 0.7616]], "relaxed_in": "r²SCAN", "starting_structure": "a calculated one from the Alexandria database"}, "values": {"filled_shells": {"Ba 5p": {"electrons_per_atom": 5.9, "centre_eV": -13.56, "lower_mark_eV": -13.8, "upper_mark_eV": -12.8}, "Co 3d": {"electrons_per_atom": 8.1, "centre_eV": -1.62, "lower_mark_eV": -3.1, "upper_mark_eV": -0.6}, "Al 3p": {"electrons_per_atom": 2.3, "centre_eV": -3.06, "lower_mark_eV": -7.7, "upper_mark_eV": -0.5}}, "states_at_the_fermi_level_per_eV_per_atom": 0.44, "mean_states_per_eV_per_atom_in_ranges_from_the_fermi_level": {"−1.5 to 0 eV": 0.77, "−0.3 to 0 eV": 0.55, "0 to 0.3 eV": 0.3, "0 to 1.5 eV": 0.33}, "shares_at_the_fermi_level_percent": {"Al 3p": 44, "Co 3d": 29, "Ba 5d": 17, "the rest": 10}, "states_at_the_fermi_level_per_eV_per_atom_of_its_element": {"Ba 5d": 0.45, "Co 3d": 0.76, "Al 3p": 0.29}}, "ground_state": {"method": "r²SCAN", "program": "our DFT code", "energy_above_hull_meV_per_atom": 60, "magnetic_order": "none"}, "notes_on_the_results": {"notes": ["Within 1.5 eV of the Fermi level the density of states, per eV and atom and averaged over about 0.1 eV, is highest (1.05) at −1.35 eV. It stays above half of that from −2.68 to −0.08 eV, which reaches beyond those 1.5 eV. Within 1.5 eV of the Fermi level it is lowest (0.25) at +0.55 eV."]}, "run_times": {"this_property": ["Our DFT code, r²SCAN single point with density of states, 2 runs (12 atoms, 225 k-points, 1,296-point k-mesh for the density of states): 26 to 28 s each on 16 vCPUs (AMD EPYC).", "Of these, the runs added for the analysis of the shells (methods run: r²SCAN) used 6.9 vCPU-minutes.", "Of these, the runs added for the analysis of the Fermi level (methods run: r²SCAN) used 7.5 vCPU-minutes.", "A calculation may also rest on runs that weren't added for it."]}}